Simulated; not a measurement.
{"formula": "La2Ir3ZnGe4", "space_group": "P-4m2", "property": "electric field gradients and quadrupole couplings", "method": {"name": "r²SCAN", "program": "dft", "known_error": "These runs use's own PAW data, which differ from the ground state's."}, "notes": ["The gradients are for atoms at rest. Vzz is the tensor's principal value of largest size. A coupling is the size of eQVzz/h, for the isotope's tabulated quadrupole moment Q (Stone, IAEA, INDC(NDS)-0833, 2021). A site's number counts its element's sites in the structure's order.", "Spin–orbit coupling is left out, which can move the gradients at and beside Ir. In our tests it moved some heavy elements' by next to nothing, and Bi's in Bi₂Se₃ by over half."], "caution": "Some of these results are doubtful; see the notes after them.", "values": {"sites": {"La": {"Vzz_1e21_V_per_m2": 5.75, "asymmetry": 0.85, "isotope": "139La", "quadrupole_coupling_size_MHz": 28.7, "highest_NQR_line_MHz": 5.66}, "Ir1": {"Vzz_1e21_V_per_m2": -5.62, "asymmetry": 0.0, "Vzz_axis": "along c", "isotope": "191Ir", "quadrupole_coupling_size_MHz": 111, "highest_NQR_line_MHz": 55.5}, "Ir2": {"Vzz_1e21_V_per_m2": 2.58, "asymmetry": 0.48, "Vzz_axis": "at right angles to c", "isotope": "191Ir", "quadrupole_coupling_size_MHz": 51.0, "highest_NQR_line_MHz": 26.4}, "Zn": {"Vzz_1e21_V_per_m2": 0.11, "asymmetry": 0.0, "isotope": "67Zn", "quadrupole_coupling_size_MHz": 0.32, "highest_NQR_line_MHz": 0.096}, "Ge1": {"Vzz_1e21_V_per_m2": -5.13, "asymmetry": 0.0, "isotope": "73Ge", "quadrupole_coupling_size_MHz": 24.3, "highest_NQR_line_MHz": 4.05}, "Ge2": {"Vzz_1e21_V_per_m2": -4.45, "asymmetry": 0.0, "isotope": "73Ge", "quadrupole_coupling_size_MHz": 21.1, "highest_NQR_line_MHz": 3.51}, "Ge3": {"Vzz_1e21_V_per_m2": 3.52, "asymmetry": 0.22, "isotope": "73Ge", "quadrupole_coupling_size_MHz": 16.7, "highest_NQR_line_MHz": 2.77}}}, "structure": {"cell": {"a": 4.326, "c": 10.166}, "sites": [["La", "2g", 0, 0.5, 0.2559], ["Ir", "1a", 0, 0, 0], ["Ir", "2g", 0, 0.5, 0.6221], ["Zn", "1b", 0.5, 0.5, 0], ["Ge", "1c", 0.5, 0.5, 0.5], ["Ge", "1d", 0, 0, 0.5], ["Ge", "2g", 0, 0.5, 0.864]], "relaxed_in": "r²SCAN", "starting_structure": "a calculated one from the Alexandria database"}, "ground_state": {"method": "r²SCAN", "program": "dft", "energy_above_hull_meV_per_atom": 52, "magnetic_order": "none"}, "notes_on_the_results": {"notes": ["At Ir2, a coarser mesh of k-points changes the gradient by 6%.", "By Löwdin's projections in the DFT code, Ir1's d orbitals hold 8.19 electrons, and dxy + dx²−y² − (dxz + dyz)/2 − dz² is −0.02, with z along the axis of Vzz; Ir2's d orbitals hold 8.11 electrons, and dxy + dx²−y² − (dxz + dyz)/2 − dz² is +0.04, with z along the axis of Vzz. These counts move charge from anions to cations, so they compare only between sites with like neighbours, and to about 0.03 electron. A positive imbalance makes Vzz more positive, but uneven p orbitals, which aren't counted, often outweigh it.", "The gradient at Ir1 and Ir2 is less sure than the known error says.", "At La, Zn, Ge1, Ge2 and Ge3, a coarser mesh of k-points may change the gradient by up to a quarter, or by 0.04 × 10²¹ V/m² where it is small.", "Where the asymmetry is near 1, Vzz's sign and axis say little."]}, "run_times": {"this_property": ["r²SCAN single point with electric field gradients (10 atoms, 2,048 k-points): 4.1 min on 4 vCPUs (Intel Xeon).", "r²SCAN single point with electric field gradients on a coarser k-mesh as a check (10 atoms, 968 k-points): 74 s on 4 vCPUs (Intel Xeon).", "r²SCAN single point (10 atoms, 486 k-points): 60 s on 4 vCPUs (AMD EPYC).", "Together these used 25 vCPU-minutes."]}}